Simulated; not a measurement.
{"formula": "CeSI", "space_group": "Pbca", "property": "effective masses", "method": {"name": "r²SCAN+rVV10 without spin–orbit coupling or phonons, as the bare bands' conductivity masses, averaged over each edge's carriers at 300 K", "program": "The DFT code and BoltzTraP2 26.3.1"}, "notes": ["A carrier's mass is the harmonic mean over directions.", "The distance to the next band is the least at one k-point, among the states within 0.1 eV of the edge.", "A density-of-states mass is that of one band with both spins which would hold as many carriers.", "Spin–orbit coupling on its heavy atoms can change the masses markedly.", "The moments are held in their order, which a real crystal may have lost at 300 K. Another order, even of nearly the same energy, can halve or double a heavy mass.", "Values are capped at 50 mₑ. A heavier mass is only rough, and the interpolation's noise can make it far too light.", "Coordinates of k are in the reciprocal axes of the conventional cell.", "The remaining notes are on the crystal's structure and ground state.", "A real form can lie above another if it is made at high pressure or temperature. DFT can also misrank two forms, as r²SCAN puts rutile above anatase, and hcp Co above bcc.", "r²SCAN leaves the 4f electron of trivalent Ce at the Fermi level, which can make an insulator a metal. A partly filled 4f shell has several states in r²SCAN, and a calculation can end in one that is up to 0.1 eV per atom above the lowest.", "r²SCAN+rVV10 can choose the wrong magnetic order, or give one to a crystal that really has none."], "caution": "Some of these results are doubtful; see the notes after them.", "values": {"electron_mass_mₑ": "over 50", "electron_masses_by_direction_mₑ": {"along a": "over 50", "along c": "over 50", "along b": "over 50"}, "electron_density_of_states_mass_mₑ": 22, "effective_density_of_conduction_states_at_300_K_per_cm3": 2.6e+21, "conduction_bottom_at": "near k = (0.18, 0, 0)", "distance_to_the_next_conduction_band_of_its_spin_eV": 0.0, "distance_to_the_conduction_bottom_of_the_other_spin_eV": 0.4, "hole_mass_mₑ": 44, "hole_masses_by_direction_mₑ": {"along c": 32, "along a": 39, "along b": "over 50"}, "hole_density_of_states_mass_mₑ": 9.9, "effective_density_of_valence_states_at_300_K_per_cm3": 7.8e+20, "valence_top_at": "Γ", "distance_to_the_next_valence_band_of_its_spin_eV": 0.0, "distance_to_the_valence_top_of_the_other_spin_eV": 1.29}, "structure": {"cell": {"a": 7.041, "b": 14.353, "c": 7.34}, "sites": [["Ce", "8c", 0.2425, 0.0839, 0.0289], ["S", "8c", -0.0004, 0.5242, 0.7576], ["I", "8c", 0.1835, 0.6989, 0.4072]], "relaxed_in": "r²SCAN+rVV10", "starting_structure": "a measured one from the Crystallography Open Database"}, "ground_state": {"method": "r²SCAN+rVV10", "program": "dft", "energy_above_hull_meV_per_atom": 6, "magnetic_order": "ferromagnetic", "kind_of_order_is_decided_in_this_method": false}, "notes_on_the_results": {"notes": ["The conduction band comes within 0.02 eV of its bottom at Γ too.", "Electrons, whose edge lies at a point near k = (0.18, 0, 0): 64 mₑ along a, 95 along c and 99 along b, with a harmonic mean of 83. Their band comes within 0.02 eV of that edge at Γ, where the gap counts as direct. Their density-of-states mass, that of one band with both spins which would hold as many carriers as all their valleys do, is 21.8 mₑ. At the edge's own wavevector, the next band of its spin lies 0.03 eV higher. Among the states within 0.1 eV of the edge, that vertical distance falls to zero. The other spin's edge lies about 0.40 eV higher.", "Holes, whose edge lies at Γ: 32.3 mₑ along c, 39.1 along a and 86 along b, with a harmonic mean of 44.0. Their density-of-states mass, that of one band with both spins which would hold as many carriers as all their valleys do, is 9.93 mₑ. At the edge's own wavevector, the next band of its spin lies 0.03 eV lower. Among the states within 0.1 eV of the edge, that vertical distance falls to zero. The other spin's edge lies about 1.29 eV lower.", "The gap of these bands, 0.86 eV, is well under HSE06's, 2.78, so their edges may be other states than the real ones, or have other shapes.", "The conduction band may be cerium's 4f, which r²SCAN misplaces.", "The interpolation failed our checks on a uniform k-mesh of 64 points, so these masses are from one of 196, with any finer points near the band edges.", "A check of the slopes at some points suggests that the interpolation makes the electrons about 12% too heavy.", "The remaining notes are on the crystal's structure and ground state.", "The crystal lies 6 meV per atom above another structure of this formula, one built by analogy with a form of SmSI, in space group R-3m.", "The magnetic order is undecided, since the lowest states are too close to rank with confidence.", "Beside the open 4f shell of trivalent Ce, the gap in r²SCAN+rVV10 usually opens at the 4f levels, and one of this size was typically a third of HSE06's in our tests."], "on_the_method": {"known_error": "We have no test on magnets or on bands as narrow as its electrons' and holes', whose masses depend strongly on the functional, and whose real carriers often hop as small polarons."}}, "run_times": {"this_property": ["r²SCAN+rVV10 single point with band energies, 15 runs (24 atoms, 60 k-points, spin-polarised): from 13 min (bands at 22 k-points) to 44 min (bands at 160 k-points) on 16 vCPUs (AMD EPYC), summing to 8.0 h.", "BoltzTraP2, band interpolation and Boltzmann transport, 2 runs (24 atoms, 36 bands): 4 s (36 irreducible k-points) and 9 s (171 irreducible k-points) on 4 vCPUs (AMD EPYC).", "Together these used 129 vCPU-hours."]}}